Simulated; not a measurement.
{"formula": "RbCuH2F8", "space_group": "C2/m", "property": "refractive index and optical absorption", "method": {"name": "r²SCAN by independent particles, moved to HSE06's gap, without excitons, local fields, phonons or spin–orbit coupling", "program": "dft"}, "notes": ["The onsets share the error of HSE06's gap. In our one test on a compound with trivalent Cu, Ag or Au, the mixed-valent AgO, HSE06's gap was a few tenths of an eV narrower than the measured one, though it often overstates other metals' gaps between d levels.", "Coordinates of k are in the reciprocal axes of the conventional cell.", "The remaining notes are on the crystal's structure and ground state.", "In our tests on oxides and fluorides of Cu or Ag that is beyond divalent, the gap in r²SCAN was typically 45 to 65% narrower than HSE06's, which may itself be too wide."], "caution": "Some of these results are doubtful; see the notes after them.", "values": {"refractive_index_at_long_wavelengths": 1.75, "electronic_permittivity": 3.08, "refractive_index_at_589_nm": 1.92, "refractive_index_at_589_nm_by_polarisation": {"at 5° from c": 1.88, "along b": 1.9, "nearly perpendicular to the bc plane": 1.97}, "birefringence_at_long_wavelengths": 0.039, "birefringence_at_589_nm": 0.087, "abbe_number": null, "onset_of_direct_absorption_at_1_per_μm_eV": 2.84, "onset_above_band_gap_eV": 0.2, "onset_of_direct_absorption_at_10_per_μm_eV": 3.01, "direct_absorption_at_589_nm_per_μm": 0, "efficiency_of_an_ideal_solar_cell_0.5_μm_thick_by_direct_absorption_percent": 6.7}, "structure": {"cell": {"a": 8.447, "b": 5.267, "c": 7.757, "beta": 102.82}, "sites": [["Rb", "2a", 0, 0, 0], ["Cu", "2c", 0, 0, 0.5], ["H", "4i", 0.2895, 0, 0.7547], ["F", "4i", 0.2143, 0, 0.5487], ["F", "4i", 0.3222, 0, 0.8807], ["F", "8j", -0.0041, 0.2337, 0.337]], "relaxed_in": "r²SCAN", "starting_structure": "a calculated one from the Alexandria database"}, "ground_state": {"method": "r²SCAN", "program": "dft", "energy_above_hull_meV_per_atom": 54, "magnetic_order": "none"}, "notes_on_the_results": {"notes": ["The shift to HSE06's gap, of 1.51 eV, is probably set by d or f levels. It would then be false for the other transitions, and this spectrum far from the real one.", "Every transition is moved up by 1.51 eV, which makes the least direct gap 2.66 eV, as in HSE06. That is also its band gap, to within 0.02 eV.", "The transition across r²SCAN's least direct gap, at the zone-boundary point k = (1, 0, −0.5), is forbidden or nearly so: its Kane energy 2|p|²/m is under 0.01 eV. The first transition at that point whose mean Kane energy is 1 eV or more lies 2.63 eV higher.", "Some polarisation reaches 1 per μm at 2.82 eV, and at 3.02 eV all of them do, a spread of 0.20 eV. The first polarisation lies along b and the last at 5° from c, 90° apart.", "Up to 10 eV, the mean ε₂, smoothed by 0.1 eV, has peaks of 4.6 at 3.4 eV, 10 at 5.6 eV and 0.11 at 7.7 eV.", "The mean index rises by 0.2003 from 656 to 486 nm, for an Abbe number of 4.6, which doesn't count, since the crystal absorbs at or near those wavelengths.", "Sunlight (AM1.5G) offers 4.6 mA/cm² above the band gap of 2.64 eV, of which a film 500 nm thick on a mirror, with no reflection at its front, absorbs 3.1. With only the radiative loss of a perfect absorber with that gap, a film's efficiency would be 6.7%. That is as uncertain as the absorption near the edge.", "The shift exceeds the gap that it corrects, so the strength of the absorption near the edge is uncertain.", "If this gap lies between the filled and the empty d levels of Cu, HSE06 may overstate it, since in pyrite it sets such levels over 1 eV farther apart than GW does (Zhang and Jiang, 2021, Front. Chem. 9, 747972). The onsets would then be too high, and the index too low.", "In hindsight, the test on AgO probably shows no error of HSE06's."], "on_the_method": {"known_error": "In our test on pyrite, in which so large a shift was set by d levels, this method put the edge of absorption over 1 eV too high."}}, "run_times": {"this_property": ["HSE06 single point with band energies (12 atoms, 108 k-points, bands at 6 k-points): 27 s on 16 vCPUs (Intel Xeon).", "r²SCAN single point with independent-particle optics (12 atoms, 108 k-points, 80 bands, k·p interpolation between the k-points): 61 s on 4 vCPUs (Intel Xeon).", "r²SCAN single point with independent-particle optics (12 atoms, 108 k-points, 1 k-point for the optics, 16 empty bands): 16 s on 4 vCPUs (Intel Xeon).", "Together these used 12 vCPU-minutes."]}}